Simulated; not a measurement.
{"property": "the formation energy and dipole of a step, from a vicinal face", "crystal": "MoSi₂, in the C11b structure", "terrace": "(110)", "step": "the step along [001]", "vicinal_face": "(210)", "PBEsol_sizes_ang": {"terraces' width": 6.77, "step's period": 7.82, "step's height": 2.26}, "series": ["The step along [001] on MoSi₂(110), by the terraces' width", "The step along [001] between (110) terraces, on the (210) faces of C11b crystals, by the crystal"], "method": "Plane-wave PAW DFT in VASP 6.6.1, in r²SCAN+rVV10, PBEsol, RPBE and LDA, with the datasets Si and Mo_pv (made for PBE), a cutoff of 400 eV and 0.3 eV of first-order Methfessel–Paxton smearing, from which the energies are extrapolated to none. In rVV10, b is 11.95. PBEsol relaxed the atoms, keeping their symmetry, until no force passed 0.007 eV/Å, with rough real-space projectors and 16 k-points in the whole zone. Each method's energy is a single point on that structure, stretched to the method's own bulk lattice, on 70 k-points in PBEsol and as dense a mesh in the others. Each slab's energy includes a small correction for the truncation of its Ewald sum. The runs have no spin. There is no spin–orbit, zero-point or thermal term. No reconstruction was tried, though some real faces and edges have one.", "definitions": "A vicinal face is a regular staircase of terraces and steps, each one layer high. The step's energy is the face's energy less that of its terraces, for each period or length of step, so it includes the steps' interaction at this spacing. The terraces' part is read from a straight line through the energies of relaxed flat slabs of 4 to 12 layers, whose single points have 625 k-points, at as many Mo atoms for the area projected on the terrace. That fit, and the mean that gives the terrace's work function, weight the thicker slabs more. No edge with partly filled rows or swapped atoms was tried. The dipole is the fall in the work function from the flat terrace's, times the face's area for each period of step and the vacuum's permittivity, and is positive with its positive end outward. Each slab was cut from the bulk crystal with a centre of inversion, so that its two faces are alike, and no atom is held. Lengths are in Å, and atoms are listed from the outermost in. Neighbours are those within 3.13 Å as cut. An atom's move and the mean change in its distances to them are from the slab as cut. Its d centre is the mean energy of its filled d states, relative to the Fermi level.", "known_errors": "This method missed our check against 13 measured step energies, some of which are free energies at high temperature. r²SCAN+rVV10's median error was 17% (PBEsol 11%, LDA 14%, RPBE 41%), within our mark of 20%, but only 61% of clearly different pairs came in the right order, where we asked for 80%. Its eight values on Cu, Ag, Pt and Pb were all within 20%, and two on TiN(100) within 31%. On Nb(110) it was five times the measured value, whose surface probably held oxygen. Its dipoles were 28% under the measured one on Cu(111), and 76% under on Pt(111). In PBEsol tests, steps' energies on Cu(111), Cu(100), Ru(0001), Mo(110) and Ir(111) stayed within ±1.5% in slabs 16 to 24 Å thick. Al's were up to 17% higher at 18 Å than at 24 Å with a denser k-mesh and wider smearing, and their dipoles were up to 3.5 times as large, or of the other sign. From 24 to 36 Å, four of Al's then stayed within ±3%, though their dipoles still moved by 10 to 28%. One on Ir(110) varied by ±9% from 18 to 30 Å, one on Pb(100) by ±10% from 18 to 24 Å, and one on Pb(111) by ±13% from 18 to 36 Å. On wide terraces of Cu and Ag, a k-mesh 1.7 times as dense each way moved them by 1 to 3%. Relaxing in each method moved those on Cu, Ru, Mo and TiN(100) by at most 0.5%. None of 13 steps found a lower structure when shaken in a cell twice as long.", "step_energy_meV_per_period": {"r²SCAN+rVV10": 1338, "PBEsol": 1347, "RPBE": 1082, "LDA": 1372}, "step_energy_meV_per_ang": {"r²SCAN+rVV10": 171.2, "PBEsol": 172.3, "RPBE": 137.1, "LDA": 176.1}, "agreement": "The methods agree on its sign, and their range is 23% of their mean.", "changes_in_PBEsol's_energy_per_period_in_numerical_checks": {"a slab about 13 Å thick in place of 18": "+37 meV (3%)", "a k-mesh about 1.25 times as coarse each way": "+0 meV (0%)", "the two flat slabs of the nearest thicknesses in place of the line through all": "-8 meV (1%)"}, "trial_with_spin": "In r²SCAN+rVV10, on the relaxation's k-mesh and begun with 1 μB on each transition-metal atom, the thinner slab kept no moment over 0.05 μB.", "vicinal_face's_surface_energy_J_per_m2": {"r²SCAN+rVV10": 2.825, "PBEsol": 2.704, "RPBE": 2.22, "LDA": 2.773}, "vicinal_face's_work_function_eV": {"r²SCAN+rVV10": 4.7, "PBEsol": 4.64, "RPBE": 4.45, "LDA": 4.82}, "step_dipole_debye_per_period": {"r²SCAN+rVV10": -0.769, "PBEsol": -0.594, "RPBE": -0.648, "LDA": -0.571}, "change_in_PBEsol's_dipole_on_the_thinner_slab": "-0.006 debye (1%)", "in_PBEsol": {"missing_neighbours_per_period_beyond_the_terraces'": 6.0, "fall_in_the_step's_energy_by_relaxation_meV_per_period": 158, "slab": {"face": "(210)", "atoms": {"Mo": 24, "Si": 48}, "thickness_in_the_terrace's_layers": 8.0, "cell_ang": [[7.822, 0.0, 0.0], [0.0, 7.135, 0.0], [0.0, 0.0, 28.4]], "upper_face's_atoms_that_lack_neighbours": ["Si at 7.21 3.13 22.38; 6 neighbours; moved by +0.04 -0.08 -0.02; bonds -0.4%", "Si at 4.52 3.13 22.38; 6 neighbours; moved by -0.04 -0.08 -0.02; bonds -0.4%", "Mo at 1.96 3.14 22.27; 6 neighbours; moved by +0.00 -0.07 -0.14; bonds -3.3%; d centre -2.12 eV", "Si at 3.23 1.07 21.61; 8 neighbours; moved by -0.03 +0.00 -0.08; bonds -1.3%", "Si at 0.68 1.07 21.61; 8 neighbours; moved by +0.03 +0.00 -0.08; bonds -1.3%", "Mo at 5.87 1.10 21.58; 8 neighbours; moved by +0.00 +0.03 -0.11; bonds -1.4%; d centre -2.31 eV", "Si at 7.14 6.07 20.99; 8 neighbours; moved by -0.03 +0.01 +0.01; bonds -0.1%", "Si at 4.60 6.07 20.99; 8 neighbours; moved by +0.03 +0.01 +0.01; bonds -0.1%", "Mo at 1.96 6.07 20.92; 8 neighbours; moved by +0.00 +0.01 -0.06; bonds -0.9%; d centre -2.36 eV"]}}, "terrace's_surface_energy_J_per_m2": {"r²SCAN+rVV10": 2.573, "PBEsol": 2.443, "RPBE": 2.019, "LDA": 2.504}, "terrace's_work_function_eV": {"r²SCAN+rVV10": 4.18, "PBEsol": 4.24, "RPBE": 4.02, "LDA": 4.43}, "bulk_lattices_ang": {"r²SCAN+rVV10": {"a": 3.199, "c": 7.813}, "PBEsol": {"a": 3.191, "c": 7.822}, "RPBE": {"a": 3.229, "c": 7.898}, "LDA": {"a": 3.18, "c": 7.794}}, "run_times": ["r²SCAN+rVV10 fit of a bulk lattice, in VASP (3 atoms): 1,175 s on 16 vCPUs (AMD EPYC).", "PBEsol fit of a bulk lattice, in VASP (3 atoms): 464 s on 16 vCPUs (AMD EPYC).", "RPBE fit of a bulk lattice, in VASP (3 atoms): 415 s on 16 vCPUs (AMD EPYC).", "LDA fit of a bulk lattice, in VASP (3 atoms): 745 s on 16 vCPUs (AMD EPYC).", "PBEsol relaxation of a slab, in VASP, 4 runs (33 to 72 atoms): 298 to 4,768 s each on 32 vCPUs (AMD EPYC, Intel Xeon).", "r²SCAN+rVV10 single point of a slab, in VASP, 5 runs (33 to 72 atoms): 336 to 8,901 s each on 32 vCPUs (AMD EPYC).", "PBEsol relaxation of a slab, in VASP, 7 runs (12 to 30 atoms): 307 to 1,913 s each on 16 vCPUs (AMD EPYC, Intel Xeon).", "r²SCAN+rVV10 single point of a slab, in VASP, 7 runs (12 to 30 atoms): 735 to 4,265 s each on 16 vCPUs (AMD EPYC, Intel Xeon).", "PBEsol single point of a slab, in VASP, 5 runs (33 to 72 atoms): 562 to 1,796 s each on 32 vCPUs (AMD EPYC, Intel Xeon).", "PBEsol single point of a slab, in VASP, 7 runs (12 to 30 atoms): 276 to 1,912 s each on 16 vCPUs (AMD EPYC).", "RPBE single point of a slab, in VASP, 3 runs (33 to 72 atoms): 875 to 2,127 s each on 32 vCPUs (AMD EPYC, Intel Xeon).", "RPBE single point of a slab, in VASP, 7 runs (12 to 30 atoms): 281 to 1,930 s each on 16 vCPUs (AMD EPYC).", "LDA single point of a slab, in VASP, 3 runs (33 to 72 atoms): 1,430 to 2,126 s each on 32 vCPUs (AMD EPYC).", "LDA single point of a slab, in VASP, 7 runs (12 to 30 atoms): 268 to 1,947 s each on 16 vCPUs (AMD EPYC)."]}